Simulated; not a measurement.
{"formula": "KNpVCl6", "space_group": "P-31c", "property": "orbital make-up of the electronic states", "method": {"name": "r²SCAN+U (U = 1 eV on Np and 1 eV on V), with Löwdin's projections of the states", "program": "dft", "known_error": "We haven't tested it with a U on an f shell, and without a U another choice of orbitals often changes a share by 10 to 60% of itself, and typically moves a centre by 0.1 eV, or by 0.3 for an early metal's d and 0.7 for a metal's p."}, "notes": ["The DFT code projects the states on free atoms' orbitals, made orthogonal by Löwdin's method, and our own script averages over energy, so counts and shares are approximate.", "A shell's centre is the mean energy of the middle 80% of its filled states, over all its element's atoms, and its marks are the means around their 10% and 90% points. Its count includes its share of the bonds, so a formally empty shell has one too.", "Energies are from the valence-band top, and states are counted down to −12 eV, or −17 for K 3p, Np 6d, V 3d and Cl 3p. A shell may have gaps between its marks, so its centre is a mean and needn't be a level. Weight in a distant band can pull a mark far out, and the centre too.", "The U lowers the filled states of the shell that it acts on and raises the empty ones, so these figures depend on its size.", "In reality the 5f states of Np are much changed by spin–orbit coupling and by correlation, which are left out, so their figures are only a rough guide.", "The shares of the highest filled and the lowest empty state are means over any states that are degenerate with them. Those within 0.3 eV can differ, since a flatter band nearby can outweigh that state.", "The rest of the states lies in shells that aren't named, such as most elements' outer s, or in no orbital, as between the atoms. Most metals' empty p shells aren't projected on, so their neighbours' counts and shares take in part of that weight.", "The d shell of Np is wide enough to take in part of the neighbours' states, so its weight in the filled states can be too high.", "The remaining notes are on the crystal's structure and ground state.", "The ground state's moments on neptunium are the spins alone, without the orbital moments that spin–orbit coupling brings. The real moments on neptunium, and their order, may be quite different, or they may vanish.", "In our tests on five chlorides and bromides, the gap in r²SCAN with a U was up to 1.5 eV too narrow.", "r²SCAN+U can choose the wrong magnetic order, or give one to a crystal that really has none."], "caution": "The crystal's structure or ground state is in some doubt; see the notes after the results.", "values": {"filled_shells": {"K 3p": {"electrons_per_atom": 6.0, "centre_eV": -13.29, "lower_mark_eV": -13.3, "upper_mark_eV": -13.3}, "Np 6d": {"electrons_per_atom": 1.6, "centre_eV": null, "lower_mark_eV": null, "upper_mark_eV": -3.0}, "Np 5f": {"electrons_per_atom": 4.2, "centre_eV": -0.41, "lower_mark_eV": -2.1, "upper_mark_eV": -0.1}, "V 3d": {"electrons_per_atom": 3.6, "centre_eV": -0.9, "lower_mark_eV": -3.9, "upper_mark_eV": 0.0}, "Cl 3p": {"electrons_per_atom": 5.5, "centre_eV": -3.42, "lower_mark_eV": -4.4, "upper_mark_eV": -2.6}}, "shares_within_0.3_eV_of_the_valence_band_top_percent": {"V 3d": 53, "Np 5f": 34, "Cl 3p": 11, "the rest": 1}, "shares_within_0.3_eV_of_the_conduction_band_bottom_percent": {"Np 5f": 94, "Cl 3p": 2, "V 3d": 1, "Np 6d": 1, "the rest": 1}, "shares_of_the_highest_filled_state_percent": {"V 3d": 59, "Np 5f": 25, "Cl 3p": 15, "the rest": 1}, "shares_of_the_lowest_empty_state_percent": {"Np 5f": 97, "Cl 3p": 1, "the rest": 1}, "other_spins_edge_below_the_valence_band_top_eV": 2.47, "other_spins_edge_above_the_conduction_band_bottom_eV": 0.76, "top_and_bottom_have_opposite_spins": false}, "structure": {"cell": {"a": 6.796, "c": 13.743}, "sites": [["K", "2b", 0, 0, 0], ["Np", "2c", "1/3", "2/3", 0.25], ["V", "2d", "2/3", "1/3", 0.25], ["Cl", "12i", 0.0272, 0.3768, 0.6409]], "relaxed_in": "r²SCAN+U (U = 1 eV on Np and 1 eV on V)", "starting_structure": "a calculated one from the Alexandria database"}, "ground_state": {"method": "r²SCAN+U", "program": "dft", "energy_above_hull_meV_per_atom": 49, "magnetic_order": "ferromagnetic", "kind_of_order_is_decided_in_this_method": false}, "notes_on_the_results": {"notes": ["Part of Np 6d lies far down, among the s bands, which pull its lower mark down to −15.6 eV, and can pull its centre too, which comes out at −6.00 eV, so neither is given as a value.", "The highest energy at which K 3p holds most of the states is −13.22 eV, and the next band begins 8.15 eV above that.", "The remaining notes are on the crystal's structure and ground state.", "The magnetic order is undecided, since the lowest states are too close to rank with confidence.", "The electrons with a U may settle in several states, and this is the lowest that a search found in this cell."]}, "run_times": {"this_property": ["r²SCAN+U single point with density of states (18 atoms, 75 k-points, 400-point k-mesh for the density of states, spin-polarised): 1.8 min on 16 vCPUs (Intel Xeon)."]}}